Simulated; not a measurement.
{"material": "amorphous Y₀.₇Si₀.₃O₁.₆₅ on Ga₂AsSb", "family": "amorphous insulators on silicon, germanium and other cubic channels", "design": {"channel": "Ga2AsSb", "host": "Y", "guest": "Si", "share": 0.3, "nitrogen": 0}, "what": "band alignment of amorphous Y₀.₇Si₀.₃O₁.₆₅ and Ga₂AsSb(001), as the mean of 10 stacks", "method": "A stack is periodic, with two abrupt interfaces on Ga₂AsSb(001), and has no native oxide, interlayer, hydrogen or fixed charge. Both of the channel's faces end in Ga. The insulator has just enough extra anions to take the electrons of the faces' cut bonds. The channel is an unstrained, ordered cell of eight atoms, and not a random alloy. The insulator was melted and quenched between the faces by the learned potential PET-MAD, with every mass set to 25 u, under restraints that keep the channel whole, its back bonds free of anions, the anions apart and the film unpolarised. Then r²SCAN relaxed it for up to about eight steps at one k-point, with the channel's inner planes held, and lined up the two sides by the potentials at their atoms. The insulator's edges are medians over 6 cells of the glass alone, which PET-MAD quenched and r²SCAN relaxed. They are from PBE0 with 1/ε∞ of exact exchange, in one snapshot of PET-MAD's zero-point and 300 K vibrations. The channel's edges are HSE06's at r²SCAN's lattice, with the valence edge raised as spin–orbit coupling raises r²SCAN's. The code is our DFT code, but for the channel's lattice and spin–orbit shift and the glass's ε∞, which are VASP's. The optical permittivity is from r²SCAN in VASP.", "check_against_measurements": {"summary": "This method failed its check, against internal photoemission from one group on 12 channels and photoemission from seven groups on silicon. Between channels, a change in the insulator's conduction edge over the channel's valence edge was 0.68 eV off (root mean square), where 0.5 was allowed and predicting no change gives 0.70. A change of insulator was 0.69 eV off for electrons, against 0.64, and 0.87 for holes, against 0.92. Without silica, both were about twice as far off as predicting no change. Against internal photoemission, the conduction edges of insulators other than silica lay 0.5 eV too low on silicon, on average, and 0.5 eV too high on germanium. Barriers for holes were 0.7 eV too high on average, and Al₂O₃'s and HfO₂'s on silicon 0.9 to 2.3 eV too high. Nine of the alloy channels weren't compared, SiGe among them. The channel's gap, which the barrier for electrons subtracts, is unchecked, as are the density, the permittivity and the bonds.", "properties": {}}, "caveats": ["The potential feels no long-range field, and it sets where the ions near the interface end up, and so the interface's dipole. Melting eight pairs again in r²SCAN moved their mean barriers by up to 0.7 eV, and the standard errors leave that out.", "A stack has a gap if r²SCAN gives it over 0.3 eV at its one k-point. The others are averaged in, and the mean is unsound if they are the majority.", "By our own rule, a cell is partly crystallised if its cations' strongest Bragg peak is over half a perfect crystal's. Glassy ones have 0.15 to 0.4 of it, and some lie between.", "The hybrid's gaps of these glasses can miss those of real films by about 2 eV either way. Silica's is 9.9 eV against a measured 8.9 (Afanas'ev and Stesmans, 2000)."], "percent_of_stacks_with_a_gap": 100.0, "channel_gap_ev": 0.405, "values": {"electron_barrier_ev": 2.534, "hole_barrier_ev": 3.611, "insulator_gap_ev": 6.551, "density_g_cm3": 4.33, "optical_permittivity": 3.31}, "standard_errors_of_sampling": {"electron_barrier_ev": 0.127, "hole_barrier_ev": 0.138, "insulator_gap_ev": 0.078, "density_g_cm3": 0.012, "optical_permittivity": 0.015}, "standard_deviation_between_stacks_ev": 0.377, "with_the_glass_edges_from": {"r2scan": {"electron_barrier_ev": 1.883, "hole_barrier_ev": 2.256}, "hse06": {"electron_barrier_ev": 2.17, "hole_barrier_ev": 2.993}, "dielectric_dependent_pbe0_at_rest": {"electron_barrier_ev": 2.665, "hole_barrier_ev": 3.69}}, "partly_crystallised_but_counted_with_the_rest": {"stacks": "0 of 10", "cells_of_the_glass": "0 of 6"}, "definitions": "The barrier for holes is the channel's valence edge less the insulator's, and that for electrons is the insulator's conduction edge less the channel's. By our own rule, the glass's valence edge passes over one filled level for every 20 anions, which in oxides usually puts it 0.2 to 0.7 eV under the highest, and with nitrogen can put it further. Its conduction edge passes over up to as many empty levels that are spread over fewer than ten atoms.", "run_times": ["r²SCAN and HSE06 on the channel's crystal in our DFT code (8 atoms): 91 s on 16 vCPUs (AMD EPYC).", "melt, quench and vibrations of the glass with PET-MAD, 6 runs (106 atoms): 1,943 to 2,225 s each on 4 vCPUs (AMD EPYC).", "r²SCAN relaxation of the glass in our DFT code, 6 runs (106 atoms): 108 to 1,017 s each on 16 vCPUs (AMD EPYC, Intel Xeon).", "levels of the glass in our DFT code, once with HSE06 and twice with dielectric-dependent PBE0, 6 runs (106 atoms): 289 to 596 s each on 16 vCPUs (AMD EPYC, Intel Xeon).", "melt and quench of the insulator on the channel with PET-MAD, 10 runs (243 atoms): 502 to 1,318 s each on 16 vCPUs (AMD EPYC, Intel Xeon).", "r²SCAN relaxation of the stack in our DFT code, 10 runs (243 atoms): 240 to 669 s each on 16 vCPUs (AMD EPYC, Intel Xeon)."]}